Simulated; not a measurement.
{"formula": "LiGaTe2", "space_group": "I-42d", "property": "relaxed structure and ground state", "method": {"name": "B3LYP", "program": "dft", "in_general": "The crystal is relaxed with density functional theory in a plane-wave PAW code, using B3LYP, a hybrid functional that was fitted to molecules, with a fifth of exact exchange, with spin. DFT starts from a learned potential's guess (PET-MAD or PET-OMat) where that lies near the starting structure, and from the starting structure too where the guess goes far. A few collinear magnetic orders are tried wherever a moment survives, and the relaxation keeps the starting symmetry unless such an order lowers it. All this is at 0 K, for perfectly ordered crystals, without zero-point energy, spin–orbit coupling, a Hubbard U or long-range dispersion forces. Here r²SCAN relaxes each crystal first and searches its magnetic orders. B3LYP then relaxes it again on a coarser k-mesh, and its energy is corrected to the usual mesh by the change that r²SCAN shows between the two. In HSE06, where we tested it, that leaves an error of about 2 meV per atom in an insulator, and up to 20 in a metal. Where both functionals give a crystal no moments and a gap of over 0.15 eV, and r²SCAN shows that the coarser mesh displaces its structure, that is corrected in the same way.", "caveats": ["Spin–orbit coupling, which is left out, may narrow this gap. In our tests on 257 tellurides, pooled over methods from PBE and r²SCAN to hybrids and G₀W₀, it took 0.2 eV off the gap in the median, and up to 0.6."]}, "values": {"volume_Å3_per_atom": 31.41, "density_g_per_cm3": 4.39, "formation_energy_eV_per_atom": -0.825, "band_gap_eV": 2.61, "least_direct_gap_eV": 2.61, "magnetic_order": "none"}, "structure": {"cell": {"a": 6.44, "c": 12.118}, "sites": [["Li", "4a", 0, 0, 0], ["Ga", "4b", 0, 0, 0.5], ["Te", "8d", 0.2668, 0.25, 0.125]], "relaxed_in": "B3LYP", "starting_structure": "a calculated one from the Materials Project", "before_relaxation": {"space_group": "I-42d", "cell": {"a": 6.357, "c": 11.859}, "sites": [["Li", "4a", 0, 0, 0], ["Ga", "4b", 0, 0, 0.5], ["Te", "8d", 0.2661, 0.25, 0.125]]}}, "notes_on_the_results": {"notes": ["Relaxed LiGaTe₂: space group I-42d, 8 atoms in the primitive cell, 31.41 Å³ per atom, 4.39 g/cm³", "Neighbours: Li has 4 Te at 2.80 Å [LiTe₄ tetrahedron, angles 107 to 114°]. Ga has 4 Te at 2.67 Å [GaTe₄ tetrahedron]. Te has 2 Ga at 2.67 Å and 2 Li at 2.80 Å.", "Formation energy: −0.825 eV per atom, from bcc Li (space group Im-3m), α-Ga (space group Cmce) and trigonal Te (space group P3_121).", "Magnetism: no moments.", "r²SCAN had relaxed the crystal to 30.04 Å³ per atom.", "Band gap (B3LYP): 2.61 eV, direct, at Γ. Spin–orbit coupling, which is left out, may narrow this gap. In our tests on 257 tellurides, pooled over methods from PBE and r²SCAN to hybrids and G₀W₀, it took 0.2 eV off the gap in the median, and up to 0.6. On this structure r²SCAN's gap is 1.96 eV, and direct."]}, "run_times": {"this_calculation": ["r²SCAN single point, 4 runs (8 atoms): from 6 s (3×3×3 k-mesh) to 12 s (36 k-points, spin-polarised) on 4 vCPUs, summing to 35 s.", "r²SCAN relaxation (8 atoms, 36 k-points, 5 steps): 14 s on 4 vCPUs (Intel Xeon Platinum 8488C).", "B3LYP relaxation (8 atoms, 3×3×3 k-mesh, 6 steps): 25 s on 16 vCPUs (AMD EPYC).", "r²SCAN single point with band energies, 2 runs (8 atoms, 36 k-points): 10 s (bands at 18 k-points) and 11 s (bands at 39 k-points) on 4 vCPUs (AMD EPYC).", "B3LYP single point with band energies (8 atoms, 75 k-points, bands at 3 k-points): 38 s on 16 vCPUs (AMD EPYC).", "Together these used 21 vCPU-minutes."]}}